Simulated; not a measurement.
{"material": "amorphous SiO₂/largely crystalline HfO₂ with an oxide layer of 75% Ba and 25% V", "family": "dipole layers between amorphous silica and largely crystalline hafnia", "design": {"dopant": "V", "codopant": "Ba", "share": 75}, "added_cations_1e14_per_cm2": {"Ba": 5.44, "V": 1.81}, "method": "Learned potentials made this structure. NEP89 quenched the two films, and PET-MAD relaxed them, and then, with every mass set to 25 u, melted the middle of the stack at 5000 K, held it at 3200 K for 4.5 ps, cooled it to 1400 K in 9 ps and then to 100 K, and relaxed it. r²SCAN at 500 eV (PAW, Γ point, dipole correction) then relaxed it for up to 12 steps, towards 0.12 eV/Å. Atoms tagged 0 stayed where the potentials put them, and those tagged 2 moved as one body. The undoped stacks' and crystalline oxides' values were calculated beforehand in the DFT code, with the same PAW files. A threshold shift is the vacuum step of a blank, which is the same stack with a layer of HfO₂, less this stack's.", "check_against_measurements": "This method missed its check: for six elements, differences between mean shifts were 0.32 V off, where 0.25 was allowed and predicting no change gives 0.44. That supports a large change's direction, and not its size. The other quantities are unchecked. No measured shift was compared for Ba. No measured shift was compared for V.", "limits": "There is no silicon channel, gate metal or fixed charge, and the layer was put at the interface by hand. The potentials have no explicit long-range electrostatics. PET-MAD's energies favour large dipoles more than r²SCAN's do, so it probably exaggerates differences between layers. The slab's free faces can set its gap. The melt's height is fixed by an assumed volume for each oxide, which the added thickness mostly repeats.", "note": "This is one small glass. Its step scatters from glass to glass by 0.6 to 1.2 V, depending on the layer, so only the mean of many is a prediction. A state's shares are as the DFT code divides it among the atoms, and another division would give other shares.", "zero_of_the_shifts": "The blank only adds HfO₂ to HfO₂, which should shift nothing, yet its vacuum step lies 0.26 ± 0.05 V from that of the stack with no layer, for an unknown cause. So the zero of these shifts is unsure by about that much, and those from the blank were mostly more negative than the measured ones.", "threshold_shift_of_all_cells_V": {"mean": -1.229, "standard_error": 0.091, "cells": 128, "mean_from_the_stack_with_no_layer": -0.965}, "r2SCAN": {"vacuum_step_hafnia_less_silica_eV": -0.645, "slab_gap_eV": 2.701, "highest_filled_state_shares": {"O": 0.92, "Si": 0.0, "Hf": 0.03, "Ba": 0.03, "V": 0.01}, "lowest_empty_state_shares": {"O": 0.25, "Si": 0.01, "Hf": 0.02, "Ba": 0.01, "V": 0.72}, "threshold_shift_V": -1.032, "largest_force_left_eV_per_angstrom": 0.176, "dopants": {"Ba": {"effective_coordination_number": 5.73, "oxygen_bond_angstrom": 2.729, "share_of_its_oxygens_on_Si": 0.52, "share_of_its_oxygens_on_Hf": 0.48}, "V": {"effective_coordination_number": 3.73, "oxygen_bond_angstrom": 1.724, "share_of_its_oxygens_on_Si": 0.12, "share_of_its_oxygens_on_Hf": 0.5}}, "Si_O_Si_bridges": 43, "oxygens_on_one_Si": 10, "O_O_bonds": 0}, "structure_from_the_learned_potentials": {"cell_angstrom": [10.5, 10.5, 30.0], "elements": "O O O O Si O O Si Si Si O O Si O O O O Si Si O O O O O Si Si O Si O O O O O Si Si Si O Si Si Si Si O O O O O O Si O O O O O O O O O O Si Si Si O O Si O O Si O O O Si O O O Hf O O Hf O O O Hf O O Hf O Hf Hf O O O O Hf Hf Hf O O O Hf Hf O O O O O O O Hf Hf Hf Hf O O Hf Hf O O O O Hf O O Hf Hf O Hf O Hf O O O Hf O O O O O O Hf O O O O O O Ba V Ba O V O Ba O O Ba O Ba O O O O Ba O", "tags": "0100101111100111011011101001101010000000011100100110101000010000011011102121121212222122211211122112222222111111122211111211211212121212222212111111111111111111111", "positions_angstrom": [[6.782, 2.084, 7.557], [9.485, 7.757, 10.914], [2.41, 1.189, 8.355], [6.141, 0.869, 5.318], [4.501, 8.992, 12.819], [6.708, 7.78, 6.586], [4.544, 7.931, 11.557], [10.381, 1.988, 11.037], [10.079, 4.865, 9.791], [3.332, 3.117, 17.354], [9.553, 6.301, 13.159], [4.824, 8.987, 5.439], [7.979, 6.825, 7.004], [3.534, 4.036, 13.03], [4.835, 6.266, 9.587], [1.29, 7.56, 12.405], [10.348, 5.186, 8.24], [2.382, 0.502, 9.808], [8.376, 7.08, 9.917], [9.706, 1.882, 7.96], [1.336, 1.264, 10.779], [9.537, 8.869, 16.239], [8.562, 5.46, 10.016], [5.014, 4.557, 7.755], [5.191, 1.044, 11.235], [10.426, 5.354, 6.624], [1.465, 5.712, 6.172], [10.449, 6.768, 11.926], [2.096, 9.442, 9.435], [2.702, 5.34, 8.45], [10.221, 3.317, 10.128], [10.083, 3.88, 6.068], [0.515, 5.66, 10.853], [9.359, 0.531, 8.794], [7.016, 2.098, 5.945], [4.957, 0.007, 6.046], [5.346, 5.989, 5.496], [6.513, 0.741, 8.415], [1.21, 9.049, 8.078], [5.143, 7.518, 6.106], [9.977, 2.309, 6.414], [6.942, 7.379, 10.682], [10.295, 2.29, 12.58], [9.842, 9.432, 20.379], [9.336, 6.486, 6.129], [7.905, 10.429, 8.433], [3.72, 0.769, 10.652], [2.366, 6.455, 7.323], [0.948, 1.643, 6.079], [5.35, 10.362, 12.357], [6.176, 1.018, 9.968], [7.331, 5.355, 7.194], [2.941, 9.454, 13.162], [8.602, 1.874, 5.605], [4.025, 3.87, 10.295], [1.222, 7.476, 7.868], [6.362, 3.542, 5.545], [3.753, 7.246, 6.969], [2.174, 0.802, 6.759], [5.461, 6.74, 10.971], [5.979, 4.816, 6.474], [10.334, 9.829, 8.353], [5.356, 10.391, 7.644], [4.13, 4.898, 9.071], [1.809, 9.721, 6.731], [2.163, 7.704, 15.016], [4.581, 3.964, 11.853], [3.577, 0.885, 5.938], [9.35, 0.908, 10.365], [5.516, 5.37, 11.926], [1.652, 8.473, 13.703], [8.545, 7.534, 8.324], [7.636, 5.641, 22.856], [0.736, 5.645, 19.65], [2.384, 6.76, 23.152], [0.23, 8.018, 18.391], [10.025, 3.585, 16.269], [9.386, 1.508, 23.154], [5.228, 8.248, 14.008], [7.634, 8.167, 22.664], [7.185, 2.95, 18.58], [4.134, 4.176, 24.252], [4.126, 2.92, 22.669], [5.884, 8.132, 24.615], [2.384, 1.511, 23.154], [7.609, 5.742, 18.406], [5.886, 6.758, 23.147], [4.134, 9.425, 24.25], [2.387, 5.326, 24.682], [8.475, 0.203, 14.303], [0.57, 0.97, 15.35], [0.631, 8.166, 22.666], [7.372, 9.088, 20.617], [0.316, 2.076, 17.114], [3.064, 5.557, 19.412], [5.888, 5.324, 24.676], [0.632, 2.917, 22.671], [5.51, 9.565, 20.578], [7.712, 2.172, 20.252], [5.885, 1.509, 23.152], [9.385, 2.881, 24.624], [2.382, 8.133, 24.622], [5.884, 0.073, 24.679], [2.386, 0.075, 24.68], [4.134, 0.394, 22.86], [7.634, 2.917, 22.668], [5.86, 1.898, 21.022], [0.572, 7.697, 20.308], [7.722, 5.786, 20.328], [0.414, 3.9, 20.609], [4.044, 2.772, 20.486], [2.46, 4.107, 20.761], [9.168, 0.741, 16.891], [0.634, 9.422, 24.251], [7.635, 9.421, 24.249], [9.385, 0.071, 24.68], [5.395, 8.85, 17.278], [2.398, 1.496, 21.07], [4.778, 4.51, 19.688], [9.348, 9.62, 18.21], [7.682, 8.283, 18.808], [7.635, 0.392, 22.862], [3.812, 8.526, 20.613], [6.33, 4.353, 17.413], [9.384, 8.13, 24.618], [0.743, 0.594, 20.312], [3.56, 7.502, 18.947], [7.636, 4.175, 24.249], [4.675, 3.496, 16.539], [9.384, 5.324, 24.678], [9.599, 1.614, 21.088], [0.635, 4.173, 24.255], [7.886, 0.268, 19.551], [5.884, 2.884, 24.62], [2.04, 9.398, 20.377], [0.635, 0.39, 22.861], [0.637, 5.639, 22.862], [2.383, 2.884, 24.626], [9.387, 6.758, 23.149], [4.126, 8.169, 22.666], [0.526, 2.583, 19.165], [4.134, 5.643, 22.861], [8.805, 4.098, 20.58], [7.196, 4.556, 15.747], [7.313, 7.454, 16.081], [2.651, 9.218, 17.138], [6.403, 7.57, 17.456], [4.229, 5.908, 14.891], [2.626, 4.562, 17.744], [9.771, 10.3, 15.248], [0.656, 0.188, 18.358], [7.815, 8.196, 13.593], [6.18, 6.931, 20.99], [2.281, 2.28, 16.456], [8.453, 3.005, 14.279], [5.379, 2.498, 11.978], [2.171, 1.827, 13.573], [3.659, 2.163, 18.638], [2.46, 6.914, 21.092], [5.292, 6.188, 17.327], [0.331, 9.386, 13.977], [9.73, 6.074, 16.663], [9.229, 6.904, 21.0]]}, "structure_after_r2SCAN": {"cell_angstrom": [10.5, 10.5, 30.0], "elements": "O O O O Si O O Si Si Si O O Si O O O O Si Si O O O O O Si Si O Si O O O O O Si Si Si O Si Si Si Si O O O O O O Si O O O O O O O O O O Si Si Si O O Si O O Si O O O Si O O O Hf O O Hf O O O Hf O O Hf O Hf Hf O O O O Hf Hf Hf O O O Hf Hf O O O O O O O Hf Hf Hf Hf O O Hf Hf O O O O Hf O O Hf Hf O Hf O Hf O O O Hf O O O O O O Hf O O O O O O Ba V Ba O V O Ba O O Ba O Ba O O O O Ba O", "tags": "0100101111100111011011101001101010000000011100100110101000010000011011102121121212222122211211122112222222111111122211111211211212121212222212111111111111111111111", "positions_angstrom": [[6.782, 2.084, 7.557], [9.592, 7.775, 10.814], [2.41, 1.189, 8.355], [6.141, 0.869, 5.318], [4.67, 9.024, 12.843], [6.708, 7.78, 6.586], [4.716, 7.797, 11.738], [10.402, 1.976, 11.018], [10.119, 4.848, 9.797], [3.992, 3.387, 16.986], [9.813, 6.58, 13.169], [4.824, 8.987, 5.439], [7.979, 6.825, 7.004], [3.64, 4.226, 12.95], [4.82, 6.273, 9.614], [1.52, 7.65, 12.131], [10.348, 5.186, 8.24], [2.403, 0.478, 9.8], [8.445, 7.066, 9.9], [9.706, 1.882, 7.96], [1.352, 1.245, 10.751], [10.141, 9.066, 16.083], [8.61, 5.45, 10.044], [5.014, 4.557, 7.755], [5.22, 1.027, 11.205], [10.426, 5.354, 6.624], [1.465, 5.712, 6.172], [10.624, 6.869, 11.831], [2.118, 9.424, 9.417], [2.702, 5.34, 8.45], [10.274, 3.296, 10.09], [10.083, 3.88, 6.068], [0.571, 5.636, 10.843], [9.359, 0.531, 8.794], [7.016, 2.098, 5.945], [4.957, 0.007, 6.046], [5.346, 5.989, 5.496], [6.513, 0.741, 8.415], [1.21, 9.049, 8.078], [5.143, 7.518, 6.106], [9.977, 2.309, 6.414], [7.01, 7.391, 10.628], [10.326, 2.314, 12.548], [10.583, 9.847, 20.112], [9.336, 6.486, 6.129], [7.905, 10.429, 8.433], [3.75, 0.714, 10.642], [2.366, 6.455, 7.323], [0.948, 1.643, 6.079], [5.551, 10.307, 12.23], [6.192, 1.101, 9.94], [7.331, 5.355, 7.194], [3.122, 9.543, 13.021], [8.602, 1.874, 5.605], [4.077, 3.836, 10.266], [1.222, 7.476, 7.868], [6.362, 3.542, 5.545], [3.753, 7.246, 6.969], [2.174, 0.802, 6.759], [5.577, 6.682, 10.96], [5.979, 4.816, 6.474], [10.334, 9.829, 8.353], [5.356, 10.391, 7.644], [4.13, 4.898, 9.071], [1.809, 9.721, 6.731], [2.231, 7.765, 14.776], [4.686, 3.977, 11.804], [3.577, 0.885, 5.938], [9.351, 0.901, 10.367], [5.747, 5.264, 11.799], [1.813, 8.569, 13.452], [8.545, 7.534, 8.324], [8.354, 6.099, 22.526], [1.458, 6.01, 19.321], [3.102, 7.218, 22.823], [0.964, 8.409, 18.124], [10.729, 3.636, 15.651], [10.104, 1.966, 22.824], [5.351, 8.471, 14.152], [8.352, 8.625, 22.334], [7.879, 3.357, 18.255], [4.852, 4.634, 23.923], [4.844, 3.377, 22.34], [6.602, 8.59, 24.286], [3.102, 1.969, 22.824], [8.105, 6.212, 18.092], [6.604, 7.216, 22.818], [4.852, 9.883, 23.921], [3.105, 5.784, 24.353], [8.829, 0.303, 14.274], [1.327, 0.782, 15.279], [1.349, 8.624, 22.337], [8.038, 9.577, 20.355], [0.995, 2.286, 16.768], [3.644, 5.906, 19.012], [6.606, 5.782, 24.347], [1.35, 3.375, 22.342], [6.177, 9.999, 20.276], [8.429, 2.637, 19.936], [6.603, 1.967, 22.823], [10.103, 3.339, 24.295], [3.1, 8.591, 24.292], [6.602, 0.531, 24.35], [3.104, 0.533, 24.351], [4.852, 0.852, 22.531], [8.352, 3.374, 22.339], [6.58, 2.359, 20.693], [1.323, 8.082, 20.008], [8.448, 6.318, 19.991], [1.092, 4.241, 20.254], [4.738, 3.173, 20.137], [3.148, 4.478, 20.403], [9.775, 1.013, 16.631], [1.352, 9.88, 23.922], [8.353, 9.879, 23.92], [10.103, 0.529, 24.351], [6.091, 9.21, 17.255], [3.096, 1.929, 20.742], [5.416, 4.873, 19.226], [10.037, 9.938, 18.01], [8.423, 8.621, 18.649], [8.353, 0.85, 22.533], [4.544, 8.866, 20.231], [6.883, 4.744, 17.182], [10.102, 8.588, 24.289], [1.475, 0.963, 20.01], [4.135, 7.836, 18.567], [8.354, 4.633, 23.92], [5.352, 3.758, 16.18], [10.102, 5.782, 24.349], [10.359, 2.119, 20.741], [1.353, 4.631, 23.926], [8.604, 0.702, 19.294], [6.602, 3.342, 24.291], [2.793, 9.788, 20.078], [1.353, 0.848, 22.532], [1.355, 6.097, 22.533], [3.101, 3.341, 24.296], [10.105, 7.216, 22.82], [4.844, 8.627, 22.337], [1.206, 3.0, 18.739], [4.852, 6.101, 22.532], [9.481, 4.58, 20.19], [7.929, 4.911, 15.612], [7.909, 7.904, 15.796], [3.224, 9.508, 16.716], [7.033, 7.872, 17.198], [4.309, 6.039, 14.813], [3.306, 4.873, 17.304], [10.261, 10.417, 15.072], [1.341, 0.538, 18.08], [8.003, 8.552, 13.32], [6.838, 7.348, 20.676], [2.942, 2.541, 16.089], [8.586, 2.928, 14.354], [5.335, 2.452, 12.004], [2.299, 2.063, 13.372], [4.321, 2.499, 18.306], [3.198, 7.285, 20.766], [5.863, 6.565, 16.9], [0.503, 9.522, 13.596], [10.198, 6.237, 15.937], [9.995, 7.331, 20.7]]}, "run_times": ["melt and quench of 2 cells with the learned potential PET-MAD, 64 runs (163 atoms): 2,195 to 5,053 s each on 4 vCPUs (AMD EPYC, Intel Xeon).", "r²SCAN relaxation, 128 runs (163 atoms): 127 to 901 s each on 16 vCPUs (AMD EPYC, Intel Xeon).", "HSE06 single point, 4 runs (163 atoms): 440 to 866 s each on 16 vCPUs (AMD EPYC, Intel Xeon)."]}